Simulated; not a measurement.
{"formula": "CsCaPSe4", "space_group": "P2_1/m", "property": "band gap", "method": {"name": "HSE06, without phonons or spin–orbit coupling, but for the values that name the coupling", "program": "dft", "known_error": "In our tests on 150 semiconductors to which it gave 1 to 4 eV, HSE06 missed the measured gap by 0.3 eV on average, and was up to about 1 eV too narrow in ionic ones."}, "notes": ["HSE06's band edges were sought on its k-mesh, at points where the ground state's bands lie at or near their edges, and where its own levels pointed to a narrower gap. So a place that symmetry doesn't fix is usually taken from those bands, and is only rough.", "Coordinates of k are in the reciprocal axes of the conventional cell."], "structure": {"cell": {"a": 6.654, "b": 7.042, "c": 9.592, "beta": 109.4}, "sites": [["Cs", "2e", 0.2327, 0.25, 0.4323], ["Ca", "2e", 0.2657, 0.25, 0.9536], ["P", "2e", 0.6957, 0.25, 0.8262], ["Se", "2e", 0.8872, 0.25, 0.6786], ["Se", "2e", 0.8974, 0.25, 0.06], ["Se", "4f", 0.4829, -0.0002, 0.7874]], "relaxed_in": "r²SCAN+rVV10", "starting_structure": "a calculated one from the Alexandria database"}, "values": {"band_gap_eV": 2.57, "gap_type": "indirect", "valence_top_at": "near k = (0.19, 0, −0.06)", "conduction_bottom_at": "zone-boundary point k = (0.5, 0, 0)", "least_direct_gap_eV": 2.68, "least_direct_gap_at": "zone-boundary point k = (0.5, 0, 0)", "band_gap_with_spin_orbit_eV": 2.56}, "ground_state": {"method": "r²SCAN+rVV10", "program": "dft", "energy_above_hull_meV_per_atom": 2, "band_gap_eV": 1.98, "magnetic_order": "none"}, "notes_on_the_results": {"notes": ["The gap with spin–orbit coupling is HSE06's, less the 0.01 eV that the coupling takes from the gap in r²SCAN on this structure."]}, "run_times": {"this_property": ["HSE06 single point with band energies (14 atoms, 24 k-points, bands at 4 k-points): 44 s on 16 vCPUs (Intel Xeon).", "r²SCAN single point (14 atoms, 24 k-points): 19 s on 4 vCPUs (Intel Xeon).", "r²SCAN single point (14 atoms, 96 k-points): 17 s on 16 vCPUs (Intel Xeon).", "r²SCAN single point with band energies (14 atoms, 24 k-points, bands at 72 k-points): 27 s on 16 vCPUs (Intel Xeon).", "r²SCAN single point with band energies, 2 runs (14 atoms, 24 k-points): 19 s (bands at 10 k-points) and 31 s (bands at 15 k-points) on 4 vCPUs (Intel Xeon).", "r²SCAN+SOC single point with band energies (14 atoms, 24 k-points, with a search for the band edges over many further k-points): 31 s on 16 vCPUs (Intel Xeon).", "Together these used 36 vCPU-minutes.", "Of these, the runs added for a study of the band edges with spin–orbit coupling (methods run: r²SCAN, r²SCAN+SOC) used 25 vCPU-minutes.", "A calculation may also rest on runs that weren't added for it."]}}